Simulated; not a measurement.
{"material": "amorphous Y₀.₆Zn₀.₄O₁.₃ on GaN", "family": "amorphous insulators on GaN and silicon carbide", "design": {"channel": "GaN", "host": "Y", "guest": "Zn", "share": 0.4, "nitrogen": 0}, "what": "one periodic stack of amorphous Y₀.₆Zn₀.₄O₁.₃ and GaN(0001), with two interfaces", "formula": "Ga120Y30Zn20H18N120O74", "method": "Quenched from the melt with the learned potential PET-MAD, and partly relaxed in r²SCAN with the channel's inner planes held. The barriers use this stack's line-up, HSE06 edges for the channel, and dielectric-dependent PBE0 edges for the vibrating glass. The channel is two mirrored halves, whose backs are capped with hydrogen and face each other across a gap.", "check_against_measurements": {"summary": "Barriers for holes were compared with 18 photoemission values from three groups, mostly of simple oxides on GaN. A change of insulator within one group's values was 0.63 eV off, against 1.03 eV for predicting no change, but among the metal oxides alone it was hardly better than predicting no change. Barriers for electrons failed the same check (1.6 eV off, no better than no change), and oxynitrides, the interface's own dipole and the other properties are unchecked.", "properties": {"barrier for holes": {"bar": "missed, with an error in a change of 0.63 eV, where 0.5 was allowed and predicting no change gives 1.03", "least_change_taken_as_resolved": "0.65 eV"}}, "failed": {"barrier for electrons": "an error in a change of 1.63 eV, against a bar of 0.50 and 1.60 for predicting no change"}}, "known_limit": "Against 12 measured cases on GaN and SiC, ten of this method's conduction edges were within about 0.8 eV, as often high as low. MgO's was about 3 eV too low, and that of an oxide of Al and Ti 1.5 eV too high. So a change in the barrier for electrons between insulators was no better than predicting none.", "caveats": ["By our own rule, a cell is partly crystallised if its cations' strongest Bragg peak is over half a perfect crystal's. Glassy ones have 0.15 to 0.4 of it, and some lie between.", "The hybrid's gaps of these glasses can miss those of real films by about 2 eV either way. Silica's is 9.9 eV against a measured 8.9 (Afanas'ev and Stesmans, 2000), and MgO's barriers on GaN are 2.3 eV for holes and 0.1 for electrons, against a measured 1.2 and 2.8 (Supardan and colleagues, 2019)."], "quench_ps": 13.8, "partly_crystallised": false, "strongest_bragg_peak_of_the_cations": 0.229, "barriers_ev": {"electrons": -0.121, "holes": 1.732}, "r2scan_gap_at_one_k_point_ev": 1.974, "largest_force_left_ev_angstrom": 0.126, "structure_from_learned_potential": {"lattice_angstrom": [[9.567, 5.524, 0.0], [-9.567, 5.524, 0.0], [0.0, 0.0, 47.728]], "sites_fractional": [["Ga", 0.004, 0.5041, 0.5873], ["Ga", 0.1663, 0.832, 0.5863], ["Ga", 0.0064, 0.0034, 0.5872], ["Ga", 0.1634, 0.3307, 0.587], ["Ga", 0.3379, 0.66, 0.587], ["Ga", 0.3362, 0.1746, 0.5872], ["Ga", 0.5031, 0.5017, 0.5898], ["Ga", 0.6682, 0.8341, 0.5881], ["Ga", 0.4946, 0.9929, 0.5852], ["Ga", 0.6655, 0.3271, 0.5891], ["Ga", 0.8366, 0.6671, 0.5897], ["Ga", 0.832, 0.1639, 0.5895], ["N", 0.173, 0.6678, 0.5739], ["N", 0.3314, 0.0031, 0.574], ["N", 0.1681, 0.1685, 0.5731], ["N", 0.3352, 0.4942, 0.5742], ["N", 0.5014, 0.8291, 0.5734], ["N", 0.5056, 0.3378, 0.5747], ["N", 0.6693, 0.6666, 0.5755], ["N", 0.8361, 0.001, 0.5751], ["N", 0.6654, 0.1619, 0.5747], ["N", 0.8324, 0.4983, 0.5755], ["N", 0.9994, 0.8315, 0.5742], ["N", 0.996, 0.332, 0.5746], ["Ga", 0.1677, 0.6667, 0.5332], ["Ga", 0.3328, 0.0008, 0.5332], ["Ga", 0.1668, 0.1669, 0.533], ["Ga", 0.3341, 0.499, 0.5335], ["Ga", 0.5004, 0.8323, 0.533], ["Ga", 0.5012, 0.3346, 0.5339], ["Ga", 0.667, 0.6663, 0.5343], ["Ga", 0.8336, 0.0005, 0.534], ["Ga", 0.6674, 0.1668, 0.5337], ["Ga", 0.8328, 0.4999, 0.5342], ["Ga", 0.9992, 0.8327, 0.5335], ["Ga", 0.999, 0.3328, 0.5337], ["N", 0.0, 0.5, 0.52], ["N", 0.1667, 0.8333, 0.52], ["N", 0.0, 0.0, 0.52], ["N", 0.1667, 0.3333, 0.52], ["N", 0.3333, 0.6667, 0.52], ["N", 0.3333, 0.1667, 0.52], ["N", 0.5, 0.5, 0.52], ["N", 0.6667, 0.8333, 0.52], ["N", 0.5, 0.0, 0.52], ["N", 0.6667, 0.3333, 0.52], ["N", 0.8333, 0.6667, 0.52], ["N", 0.8333, 0.1667, 0.52], ["Ga", 0.0, 0.5, 0.479], ["Ga", 0.1667, 0.8333, 0.479], ["Ga", 0.0, 0.0, 0.479], ["Ga", 0.1667, 0.3333, 0.479], ["Ga", 0.3333, 0.6667, 0.479], ["Ga", 0.3333, 0.1667, 0.479], ["Ga", 0.5, 0.5, 0.479], ["Ga", 0.6667, 0.8333, 0.479], ["Ga", 0.5, 0.0, 0.479], ["Ga", 0.6667, 0.3333, 0.479], ["Ga", 0.8333, 0.6667, 0.479], ["Ga", 0.8333, 0.1667, 0.479], ["N", 0.1667, 0.6667, 0.4656], ["N", 0.3333, 1.0, 0.4656], ["N", 0.1667, 0.1667, 0.4656], ["N", 0.3333, 0.5, 0.4656], ["N", 0.5, 0.8333, 0.4656], ["N", 0.5, 0.3333, 0.4656], ["N", 0.6667, 0.6667, 0.4656], ["N", 0.8333, 1.0, 0.4656], ["N", 0.6667, 0.1667, 0.4656], ["N", 0.8333, 0.5, 0.4656], ["N", 0.0, 0.8333, 0.4656], ["N", 1.0, 0.3333, 0.4656], ["Ga", 0.1667, 0.6667, 0.4246], ["Ga", 0.3333, 1.0, 0.4246], ["Ga", 0.1667, 0.1667, 0.4246], ["Ga", 0.3333, 0.5, 0.4246], ["Ga", 0.5, 0.8333, 0.4246], ["Ga", 0.5, 0.3333, 0.4246], ["Ga", 0.6667, 0.6667, 0.4246], ["Ga", 0.8333, 1.0, 0.4246], ["Ga", 0.6667, 0.1667, 0.4246], ["Ga", 0.8333, 0.5, 0.4246], ["Ga", 0.0, 0.8333, 0.4246], ["Ga", 1.0, 0.3333, 0.4246], ["N", 0.0, 0.5, 0.4112], ["N", 0.1667, 0.8333, 0.4112], ["N", 0.0, 0.0, 0.4112], ["N", 0.1667, 0.3333, 0.4112], ["N", 0.3333, 0.6667, 0.4112], ["N", 0.3333, 0.1667, 0.4112], ["N", 0.5, 0.5, 0.4112], ["N", 0.6667, 0.8333, 0.4112], ["N", 0.5, 0.0, 0.4112], ["N", 0.6667, 0.3333, 0.4112], ["N", 0.8333, 0.6667, 0.4112], ["N", 0.8333, 0.1667, 0.4112], ["Ga", 0.0, 0.5, 0.3702], ["Ga", 0.1667, 0.8333, 0.3702], ["Ga", 0.0, 0.0, 0.3702], ["Ga", 0.1667, 0.3333, 0.3702], ["Ga", 0.3333, 0.6667, 0.3702], ["Ga", 0.3333, 0.1667, 0.3702], ["Ga", 0.5, 0.5, 0.3702], ["Ga", 0.6667, 0.8333, 0.3702], ["Ga", 0.5, 0.0, 0.3702], ["Ga", 0.6667, 0.3333, 0.3702], ["Ga", 0.8333, 0.6667, 0.3702], ["Ga", 0.8333, 0.1667, 0.3702], ["N", 0.1667, 0.6667, 0.3568], ["N", 0.3333, 1.0, 0.3568], ["N", 0.1667, 0.1667, 0.3568], ["N", 0.3333, 0.5, 0.3568], ["N", 0.5, 0.8333, 0.3568], ["N", 0.5, 0.3333, 0.3568], ["N", 0.6667, 0.6667, 0.3568], ["N", 0.8333, 1.0, 0.3568], ["N", 0.6667, 0.1667, 0.3568], ["N", 0.8333, 0.5, 0.3568], ["N", 0.0, 0.8333, 0.3568], ["N", 1.0, 0.3333, 0.3568], ["H", 0.3333, 1.0, 0.3354], ["H", 0.1667, 0.1667, 0.3354], ["H", 0.3333, 0.5, 0.3354], ["H", 0.5, 0.8333, 0.3354], ["H", 0.6667, 0.6667, 0.3354], ["H", 0.6667, 0.1667, 0.3354], ["H", 0.8333, 0.5, 0.3354], ["H", 0.0, 0.8333, 0.3354], ["H", 1.0, 0.3333, 0.3354], ["Ga", 0.0052, 0.4995, 0.0017], ["Ga", 0.1584, 0.8301, 0.0002], ["Ga", 0.9971, 0.9975, 0.9998], ["Ga", 0.1682, 0.332, 0.9985], ["Ga", 0.334, 0.6682, 0.9972], ["Ga", 0.3339, 0.1656, 0.0024], ["Ga", 0.4999, 0.494, 0.9993], ["Ga", 0.6658, 0.8271, 0.001], ["Ga", 0.5007, 0.0005, 0.0008], ["Ga", 0.671, 0.3329, 0.0004], ["Ga", 0.8311, 0.6622, 0.0007], ["Ga", 0.8349, 0.1666, 0.0012], ["N", 0.1704, 0.6694, 0.0134], ["N", 0.3305, 0.995, 0.0135], ["N", 0.1645, 0.1655, 0.0135], ["N", 0.334, 0.5004, 0.0118], ["N", 0.4996, 0.8315, 0.0132], ["N", 0.5035, 0.3323, 0.0143], ["N", 0.6646, 0.6609, 0.0137], ["N", 0.8313, 0.9973, 0.0137], ["N", 0.6674, 0.1656, 0.014], ["N", 0.8366, 0.4998, 0.0141], ["N", 0.9947, 0.8305, 0.014], ["N", 0.003, 0.3304, 0.0139], ["Ga", 0.1681, 0.6675, 0.0541], ["Ga", 0.3329, 0.9989, 0.0544], ["Ga", 0.1658, 0.1669, 0.0542], ["Ga", 0.3333, 0.5003, 0.0533], ["Ga", 0.4994, 0.8325, 0.054], ["Ga", 0.501, 0.3339, 0.0546], ["Ga", 0.6663, 0.6657, 0.0544], ["Ga", 0.8333, 0.9996, 0.0544], ["Ga", 0.6668, 0.1667, 0.0546], ["Ga", 0.8337, 0.5, 0.0546], ["Ga", 0.9994, 0.8331, 0.0545], ["Ga", 0.0009, 0.3327, 0.0545], ["N", 0.0, 0.5, 0.0678], ["N", 0.1667, 0.8333, 0.0678], ["N", 0.0, 0.0, 0.0678], ["N", 0.1667, 0.3333, 0.0678], ["N", 0.3333, 0.6667, 0.0678], ["N", 0.3333, 0.1667, 0.0678], ["N", 0.5, 0.5, 0.0678], ["N", 0.6667, 0.8333, 0.0678], ["N", 0.5, 0.0, 0.0678], ["N", 0.6667, 0.3333, 0.0678], ["N", 0.8333, 0.6667, 0.0678], ["N", 0.8333, 0.1667, 0.0678], ["Ga", 0.0, 0.5, 0.1088], ["Ga", 0.1667, 0.8333, 0.1088], ["Ga", 0.0, 0.0, 0.1088], ["Ga", 0.1667, 0.3333, 0.1088], ["Ga", 0.3333, 0.6667, 0.1088], ["Ga", 0.3333, 0.1667, 0.1088], ["Ga", 0.5, 0.5, 0.1088], ["Ga", 0.6667, 0.8333, 0.1088], ["Ga", 0.5, 0.0, 0.1088], ["Ga", 0.6667, 0.3333, 0.1088], ["Ga", 0.8333, 0.6667, 0.1088], ["Ga", 0.8333, 0.1667, 0.1088], ["N", 0.1667, 0.6667, 0.1222], ["N", 0.3333, 1.0, 0.1222], ["N", 0.1667, 0.1667, 0.1222], ["N", 0.3333, 0.5, 0.1222], ["N", 0.5, 0.8333, 0.1222], ["N", 0.5, 0.3333, 0.1222], ["N", 0.6667, 0.6667, 0.1222], ["N", 0.8333, 1.0, 0.1222], ["N", 0.6667, 0.1667, 0.1222], ["N", 0.8333, 0.5, 0.1222], ["N", 0.0, 0.8333, 0.1222], ["N", 1.0, 0.3333, 0.1222], ["Ga", 0.1667, 0.6667, 0.1632], ["Ga", 0.3333, 1.0, 0.1632], ["Ga", 0.1667, 0.1667, 0.1632], ["Ga", 0.3333, 0.5, 0.1632], ["Ga", 0.5, 0.8333, 0.1632], ["Ga", 0.5, 0.3333, 0.1632], ["Ga", 0.6667, 0.6667, 0.1632], ["Ga", 0.8333, 1.0, 0.1632], ["Ga", 0.6667, 0.1667, 0.1632], ["Ga", 0.8333, 0.5, 0.1632], ["Ga", 0.0, 0.8333, 0.1632], ["Ga", 1.0, 0.3333, 0.1632], ["N", 0.0, 0.5, 0.1767], ["N", 0.1667, 0.8333, 0.1767], ["N", 0.0, 0.0, 0.1767], ["N", 0.1667, 0.3333, 0.1767], ["N", 0.3333, 0.6667, 0.1767], ["N", 0.3333, 0.1667, 0.1767], ["N", 0.5, 0.5, 0.1767], ["N", 0.6667, 0.8333, 0.1767], ["N", 0.5, 0.0, 0.1767], ["N", 0.6667, 0.3333, 0.1767], ["N", 0.8333, 0.6667, 0.1767], ["N", 0.8333, 0.1667, 0.1767], ["Ga", 0.0, 0.5, 0.2177], ["Ga", 0.1667, 0.8333, 0.2177], ["Ga", 0.0, 0.0, 0.2177], ["Ga", 0.1667, 0.3333, 0.2177], ["Ga", 0.3333, 0.6667, 0.2177], ["Ga", 0.3333, 0.1667, 0.2177], ["Ga", 0.5, 0.5, 0.2177], ["Ga", 0.6667, 0.8333, 0.2177], ["Ga", 0.5, 0.0, 0.2177], ["Ga", 0.6667, 0.3333, 0.2177], ["Ga", 0.8333, 0.6667, 0.2177], ["Ga", 0.8333, 0.1667, 0.2177], ["N", 0.1667, 0.6667, 0.2311], ["N", 0.3333, 1.0, 0.2311], ["N", 0.1667, 0.1667, 0.2311], ["N", 0.3333, 0.5, 0.2311], ["N", 0.5, 0.8333, 0.2311], ["N", 0.5, 0.3333, 0.2311], ["N", 0.6667, 0.6667, 0.2311], ["N", 0.8333, 1.0, 0.2311], ["N", 0.6667, 0.1667, 0.2311], ["N", 0.8333, 0.5, 0.2311], ["N", 0.0, 0.8333, 0.2311], ["N", 1.0, 0.3333, 0.2311], ["H", 0.3333, 1.0, 0.2524], ["H", 0.1667, 0.1667, 0.2524], ["H", 0.3333, 0.5, 0.2524], ["H", 0.5, 0.8333, 0.2524], ["H", 0.6667, 0.6667, 0.2524], ["H", 0.6667, 0.1667, 0.2524], ["H", 0.8333, 0.5, 0.2524], ["H", 0.0, 0.8333, 0.2524], ["H", 1.0, 0.3333, 0.2524], ["O", 0.0242, 0.5253, 0.6255], ["O", 0.0006, 0.9932, 0.9614], ["O", 0.4141, 0.0578, 0.673], ["O", 0.1673, 0.824, 0.6254], ["Zn", 0.87, 0.3053, 0.8262], ["O", 0.5286, 0.9598, 0.8165], ["Zn", 0.3099, 0.7837, 0.6366], ["Y", 0.9894, 0.3506, 0.6486], ["O", 0.6991, 0.5958, 0.7917], ["O", 0.5073, 0.4896, 0.9604], ["O", 0.6884, 0.3455, 0.9621], ["O", 0.4679, 0.9604, 0.6232], ["O", 0.8306, 0.1604, 0.9622], ["O", 0.0932, 0.953, 0.7446], ["Y", 0.3896, 0.265, 0.8736], ["O", 0.9123, 0.5895, 0.8552], ["Y", 0.2132, 0.0163, 0.6491], ["Zn", 0.4045, 0.1945, 0.6969], ["O", 0.4456, 0.6305, 0.7054], ["O", 0.0147, 0.6805, 0.7161], ["O", 0.9823, 0.7063, 0.7776], ["O", 0.2333, 0.707, 0.6753], ["O", 0.7085, 0.6815, 0.6795], ["Y", 0.371, 0.0354, 0.8115], ["Zn", 0.6439, 0.0359, 0.7836], ["O", 0.3716, 0.535, 0.8062], ["O", 0.2123, 0.6262, 0.838], ["Y", 0.9837, 0.3213, 0.9366], ["Y", 0.1734, 0.7962, 0.7482], ["Zn", 0.8757, 0.4756, 0.7134], ["Zn", 0.9682, 0.8238, 0.9429], ["O", 0.2284, 0.598, 0.7609], ["O", 0.3591, 0.6511, 0.6257], ["Y", 0.8596, 0.8777, 0.651], ["O", 0.5046, 0.3863, 0.6842], ["O", 0.8225, 0.6528, 0.9607], ["Y", 0.6758, 0.4814, 0.6521], ["O", 0.2466, 0.7829, 0.8981], ["O", 0.7197, 0.7477, 0.7361], ["Y", 0.215, 0.5643, 0.7112], ["Zn", 0.0576, 0.1746, 0.6913], ["O", 0.5106, 0.0031, 0.9615], ["O", 0.1062, 0.2576, 0.7751], ["O", 0.8533, 0.4521, 0.6732], ["O", 0.0107, 0.1607, 0.9088], ["O", 0.8672, 0.9111, 0.8009], ["O", 0.5032, 0.4486, 0.8476], ["O", 0.0098, 0.4886, 0.9641], ["Y", 0.0367, 0.6334, 0.8158], ["O", 0.6205, 0.3804, 0.8918], ["O", 0.6671, 0.8222, 0.9621], ["O", 0.2427, 0.8268, 0.7941], ["O", 0.896, 0.0039, 0.6942], ["Zn", 0.8097, 0.5366, 0.7706], ["O", 0.2077, 0.4822, 0.8941], ["Y", 0.316, 0.8617, 0.9404], ["Zn", 0.2617, 0.4493, 0.7706], ["Zn", 0.0119, 0.8923, 0.7832], ["Zn", 0.914, 0.9752, 0.8917], ["O", 0.1348, 0.8275, 0.9613], ["O", 0.6769, 0.8383, 0.6268], ["Zn", 0.6676, 0.6702, 0.9426], ["Y", 0.9245, 0.291, 0.7635], ["O", 0.3424, 0.1777, 0.9648], ["O", 0.0277, 0.8578, 0.6732], ["O", 0.5915, 0.7267, 0.8514], ["Y", 0.0477, 0.1377, 0.8175], ["Zn", 0.8594, 0.5059, 0.9475], ["Zn", 0.3804, 0.8927, 0.6915], ["O", 0.4005, 0.1301, 0.7339], ["O", 0.6501, 0.3015, 0.6277], ["O", 0.3362, 0.0799, 0.9135], ["O", 0.3411, 0.3271, 0.9127], ["O", 0.9243, 0.3388, 0.8632], ["O", 0.5576, 0.6178, 0.9081], ["O", 0.9196, 0.4608, 0.9122], ["O", 0.3354, 0.0689, 0.8529], ["O", 0.2049, 0.2913, 0.8496], ["O", 0.1456, 0.3722, 0.6825], ["Y", 0.3564, 0.5192, 0.9319], ["O", 0.7094, 0.4336, 0.7378], ["Y", 0.3768, 0.7327, 0.7954], ["Zn", 0.5826, 0.2348, 0.7506], ["O", 0.8383, 0.1441, 0.8058], ["Y", 0.3112, 0.3498, 0.6521], ["Y", 0.0194, 0.667, 0.6587], ["O", 0.5099, 0.5114, 0.6299], ["Y", 0.7156, 0.9218, 0.8306], ["O", 0.585, 0.8346, 0.7737], ["Y", 0.9244, 0.8323, 0.7135], ["Y", 0.2622, 0.1721, 0.7583], ["Y", 0.5239, 0.7065, 0.6568], ["Y", 0.5124, 0.3025, 0.9367], ["O", 0.8741, 0.8019, 0.9057], ["O", 0.403, 0.4096, 0.7548], ["O", 0.9032, 0.0369, 0.8552], ["Y", 0.1759, 0.1443, 0.9366], ["O", 0.8449, 0.6704, 0.6291], ["O", 0.8214, 0.1641, 0.6293], ["Zn", 0.7195, 0.7659, 0.7766], ["O", 0.147, 0.3313, 0.6251], ["Zn", 0.7944, 0.4021, 0.8796], ["Zn", 0.6714, 0.9886, 0.9538], ["Zn", 0.0635, 0.2794, 0.8758], ["Y", 0.5833, 0.8476, 0.7238], ["Y", 0.0905, 0.5856, 0.8812], ["O", 0.1802, 0.0602, 0.7995], ["O", 0.0319, 0.008, 0.6252], ["Y", 0.5681, 0.5296, 0.7197], ["O", 0.7001, 0.1476, 0.7518], ["O", 0.5703, 0.9102, 0.6801], ["Y", 0.6151, 0.1039, 0.6498], ["O", 0.3357, 0.6817, 0.9581], ["O", 0.4748, 0.2296, 0.7878], ["O", 0.2231, 0.1665, 0.6823], ["O", 0.9964, 0.4067, 0.7265], ["O", 0.8984, 0.4298, 0.795], ["Y", 0.6882, 0.6187, 0.8754], ["Zn", 0.2957, 0.9521, 0.8826], ["Y", 0.5029, 0.4363, 0.801], ["O", 0.1704, 0.3323, 0.9586], ["O", 0.3339, 0.2038, 0.6252], ["O", 0.3693, 0.8243, 0.7287], ["Y", 0.3547, 0.5393, 0.8526]]}, "structure_after_r2scan": {"lattice_angstrom": [[9.567, 5.524, 0.0], [-9.567, 5.524, 0.0], [0.0, 0.0, 47.728]], "sites_fractional": [["Ga", 0.0023, 0.5037, 0.5871], ["Ga", 0.1649, 0.8319, 0.5862], ["Ga", 0.0046, 0.0025, 0.5871], ["Ga", 0.1615, 0.3304, 0.587], ["Ga", 0.3365, 0.6601, 0.5871], ["Ga", 0.3345, 0.1745, 0.5873], ["Ga", 0.5013, 0.5014, 0.5897], ["Ga", 0.6666, 0.8337, 0.5881], ["Ga", 0.4937, 0.9931, 0.5852], ["Ga", 0.6638, 0.3269, 0.589], ["Ga", 0.8346, 0.6664, 0.5895], ["Ga", 0.8302, 0.1636, 0.5894], ["N", 0.172, 0.6678, 0.5739], ["N", 0.3302, 0.0031, 0.5741], ["N", 0.1666, 0.1684, 0.5732], ["N", 0.3335, 0.4941, 0.5743], ["N", 0.5, 0.829, 0.5734], ["N", 0.5039, 0.3375, 0.5748], ["N", 0.6677, 0.6664, 0.5754], ["N", 0.8346, 0.0008, 0.5751], ["N", 0.664, 0.1618, 0.5746], ["N", 0.8309, 0.4979, 0.5754], ["N", 0.998, 0.8309, 0.5742], ["N", 0.9946, 0.3318, 0.5746], ["Ga", 0.1677, 0.6668, 0.5332], ["Ga", 0.3326, 0.0009, 0.5333], ["Ga", 0.1667, 0.167, 0.533], ["Ga", 0.3338, 0.4989, 0.5336], ["Ga", 0.5003, 0.8324, 0.533], ["Ga", 0.501, 0.3346, 0.5339], ["Ga", 0.6668, 0.6663, 0.5342], ["Ga", 0.8335, 0.0005, 0.534], ["Ga", 0.6672, 0.1668, 0.5337], ["Ga", 0.8325, 0.4999, 0.5342], ["Ga", 0.999, 0.8326, 0.5335], ["Ga", 0.9989, 0.3327, 0.5337], ["N", 0.0, 0.5, 0.52], ["N", 0.1667, 0.8333, 0.52], ["N", 0.0, 0.0, 0.52], ["N", 0.1667, 0.3333, 0.52], ["N", 0.3333, 0.6667, 0.52], ["N", 0.3333, 0.1667, 0.52], ["N", 0.5, 0.5, 0.52], ["N", 0.6667, 0.8333, 0.52], ["N", 0.5, 0.0, 0.52], ["N", 0.6667, 0.3333, 0.52], ["N", 0.8333, 0.6667, 0.52], ["N", 0.8333, 0.1667, 0.52], ["Ga", 0.0, 0.5, 0.479], ["Ga", 0.1667, 0.8333, 0.479], ["Ga", 0.0, 0.0, 0.479], ["Ga", 0.1667, 0.3333, 0.479], ["Ga", 0.3333, 0.6667, 0.479], ["Ga", 0.3333, 0.1667, 0.479], ["Ga", 0.5, 0.5, 0.479], ["Ga", 0.6667, 0.8333, 0.479], ["Ga", 0.5, 0.0, 0.479], ["Ga", 0.6667, 0.3333, 0.479], ["Ga", 0.8333, 0.6667, 0.479], ["Ga", 0.8333, 0.1667, 0.479], ["N", 0.1667, 0.6667, 0.4656], ["N", 0.3333, 1.0, 0.4656], ["N", 0.1667, 0.1667, 0.4656], ["N", 0.3333, 0.5, 0.4656], ["N", 0.5, 0.8333, 0.4656], ["N", 0.5, 0.3333, 0.4656], ["N", 0.6667, 0.6667, 0.4656], ["N", 0.8333, 1.0, 0.4656], ["N", 0.6667, 0.1667, 0.4656], ["N", 0.8333, 0.5, 0.4656], ["N", 0.0, 0.8333, 0.4656], ["N", 1.0, 0.3333, 0.4656], ["Ga", 0.1667, 0.6667, 0.4246], ["Ga", 0.3333, 1.0, 0.4246], ["Ga", 0.1667, 0.1667, 0.4246], ["Ga", 0.3333, 0.5, 0.4246], ["Ga", 0.5, 0.8333, 0.4246], ["Ga", 0.5, 0.3333, 0.4246], ["Ga", 0.6667, 0.6667, 0.4246], ["Ga", 0.8333, 1.0, 0.4246], ["Ga", 0.6667, 0.1667, 0.4246], ["Ga", 0.8333, 0.5, 0.4246], ["Ga", 0.0, 0.8333, 0.4246], ["Ga", 1.0, 0.3333, 0.4246], ["N", 0.0, 0.5, 0.4112], ["N", 0.1667, 0.8333, 0.4112], ["N", 0.0, 0.0, 0.4112], ["N", 0.1667, 0.3333, 0.4112], ["N", 0.3333, 0.6667, 0.4112], ["N", 0.3333, 0.1667, 0.4112], ["N", 0.5, 0.5, 0.4112], ["N", 0.6667, 0.8333, 0.4112], ["N", 0.5, 0.0, 0.4112], ["N", 0.6667, 0.3333, 0.4112], ["N", 0.8333, 0.6667, 0.4112], ["N", 0.8333, 0.1667, 0.4112], ["Ga", 0.0, 0.5, 0.3702], ["Ga", 0.1667, 0.8333, 0.3702], ["Ga", 0.0, 0.0, 0.3702], ["Ga", 0.1667, 0.3333, 0.3702], ["Ga", 0.3333, 0.6667, 0.3702], ["Ga", 0.3333, 0.1667, 0.3702], ["Ga", 0.5, 0.5, 0.3702], ["Ga", 0.6667, 0.8333, 0.3702], ["Ga", 0.5, 0.0, 0.3702], ["Ga", 0.6667, 0.3333, 0.3702], ["Ga", 0.8333, 0.6667, 0.3702], ["Ga", 0.8333, 0.1667, 0.3702], ["N", 0.1667, 0.6667, 0.3568], ["N", 0.3333, 1.0, 0.3568], ["N", 0.1667, 0.1667, 0.3568], ["N", 0.3333, 0.5, 0.3568], ["N", 0.5, 0.8333, 0.3568], ["N", 0.5, 0.3333, 0.3568], ["N", 0.6667, 0.6667, 0.3568], ["N", 0.8333, 1.0, 0.3568], ["N", 0.6667, 0.1667, 0.3568], ["N", 0.8333, 0.5, 0.3568], ["N", 0.0, 0.8333, 0.3568], ["N", 1.0, 0.3333, 0.3568], ["H", 0.3333, 1.0, 0.3354], ["H", 0.1667, 0.1667, 0.3354], ["H", 0.3333, 0.5, 0.3354], ["H", 0.5, 0.8333, 0.3354], ["H", 0.6667, 0.6667, 0.3354], ["H", 0.6667, 0.1667, 0.3354], ["H", 0.8333, 0.5, 0.3354], ["H", 0.0, 0.8333, 0.3354], ["H", 1.0, 0.3333, 0.3354], ["Ga", 0.0052, 0.5024, 0.0016], ["Ga", 0.1583, 0.8327, 0.0001], ["Ga", 0.9978, 0.0006, 0.9999], ["Ga", 0.1685, 0.3354, 0.9986], ["Ga", 0.3342, 0.6717, 0.9976], ["Ga", 0.3346, 0.1688, 0.002], ["Ga", 0.5004, 0.4979, 0.9991], ["Ga", 0.6664, 0.8308, 0.0008], ["Ga", 0.5012, 0.0037, 0.0005], ["Ga", 0.6708, 0.3357, 0.0003], ["Ga", 0.8308, 0.6649, 0.0008], ["Ga", 0.8357, 0.17, 0.001], ["N", 0.1703, 0.672, 0.0134], ["N", 0.331, 0.998, 0.0131], ["N", 0.1655, 0.1687, 0.0134], ["N", 0.3345, 0.5035, 0.0118], ["N", 0.5004, 0.835, 0.0131], ["N", 0.5038, 0.3356, 0.014], ["N", 0.6648, 0.6644, 0.0135], ["N", 0.8321, 0.0006, 0.0136], ["N", 0.6678, 0.1685, 0.0138], ["N", 0.8365, 0.5023, 0.014], ["N", 0.9949, 0.8331, 0.0139], ["N", 0.0036, 0.3336, 0.0138], ["Ga", 0.168, 0.6679, 0.0542], ["Ga", 0.333, 0.9993, 0.0543], ["Ga", 0.166, 0.1673, 0.0542], ["Ga", 0.3334, 0.5007, 0.0534], ["Ga", 0.4995, 0.8331, 0.054], ["Ga", 0.5011, 0.3343, 0.0545], ["Ga", 0.6662, 0.6661, 0.0544], ["Ga", 0.8333, 0.0, 0.0544], ["Ga", 0.6667, 0.167, 0.0546], ["Ga", 0.8336, 0.5003, 0.0546], ["Ga", 0.9994, 0.8333, 0.0546], ["Ga", 0.0009, 0.3331, 0.0545], ["N", 0.0, 0.5, 0.0678], ["N", 0.1667, 0.8333, 0.0678], ["N", 0.0, 0.0, 0.0678], ["N", 0.1667, 0.3333, 0.0678], ["N", 0.3333, 0.6667, 0.0678], ["N", 0.3333, 0.1667, 0.0678], ["N", 0.5, 0.5, 0.0678], ["N", 0.6667, 0.8333, 0.0678], ["N", 0.5, 0.0, 0.0678], ["N", 0.6667, 0.3333, 0.0678], ["N", 0.8333, 0.6667, 0.0678], ["N", 0.8333, 0.1667, 0.0678], ["Ga", 0.0, 0.5, 0.1088], ["Ga", 0.1667, 0.8333, 0.1088], ["Ga", 0.0, 0.0, 0.1088], ["Ga", 0.1667, 0.3333, 0.1088], ["Ga", 0.3333, 0.6667, 0.1088], ["Ga", 0.3333, 0.1667, 0.1088], ["Ga", 0.5, 0.5, 0.1088], ["Ga", 0.6667, 0.8333, 0.1088], ["Ga", 0.5, 0.0, 0.1088], ["Ga", 0.6667, 0.3333, 0.1088], ["Ga", 0.8333, 0.6667, 0.1088], ["Ga", 0.8333, 0.1667, 0.1088], ["N", 0.1667, 0.6667, 0.1222], ["N", 0.3333, 1.0, 0.1222], ["N", 0.1667, 0.1667, 0.1222], ["N", 0.3333, 0.5, 0.1222], ["N", 0.5, 0.8333, 0.1222], ["N", 0.5, 0.3333, 0.1222], ["N", 0.6667, 0.6667, 0.1222], ["N", 0.8333, 1.0, 0.1222], ["N", 0.6667, 0.1667, 0.1222], ["N", 0.8333, 0.5, 0.1222], ["N", 0.0, 0.8333, 0.1222], ["N", 1.0, 0.3333, 0.1222], ["Ga", 0.1667, 0.6667, 0.1632], ["Ga", 0.3333, 1.0, 0.1632], ["Ga", 0.1667, 0.1667, 0.1632], ["Ga", 0.3333, 0.5, 0.1632], ["Ga", 0.5, 0.8333, 0.1632], ["Ga", 0.5, 0.3333, 0.1632], ["Ga", 0.6667, 0.6667, 0.1632], ["Ga", 0.8333, 1.0, 0.1632], ["Ga", 0.6667, 0.1667, 0.1632], ["Ga", 0.8333, 0.5, 0.1632], ["Ga", 0.0, 0.8333, 0.1632], ["Ga", 1.0, 0.3333, 0.1632], ["N", 0.0, 0.5, 0.1767], ["N", 0.1667, 0.8333, 0.1767], ["N", 0.0, 0.0, 0.1767], ["N", 0.1667, 0.3333, 0.1767], ["N", 0.3333, 0.6667, 0.1767], ["N", 0.3333, 0.1667, 0.1767], ["N", 0.5, 0.5, 0.1767], ["N", 0.6667, 0.8333, 0.1767], ["N", 0.5, 0.0, 0.1767], ["N", 0.6667, 0.3333, 0.1767], ["N", 0.8333, 0.6667, 0.1767], ["N", 0.8333, 0.1667, 0.1767], ["Ga", 0.0, 0.5, 0.2177], ["Ga", 0.1667, 0.8333, 0.2177], ["Ga", 0.0, 0.0, 0.2177], ["Ga", 0.1667, 0.3333, 0.2177], ["Ga", 0.3333, 0.6667, 0.2177], ["Ga", 0.3333, 0.1667, 0.2177], ["Ga", 0.5, 0.5, 0.2177], ["Ga", 0.6667, 0.8333, 0.2177], ["Ga", 0.5, 0.0, 0.2177], ["Ga", 0.6667, 0.3333, 0.2177], ["Ga", 0.8333, 0.6667, 0.2177], ["Ga", 0.8333, 0.1667, 0.2177], ["N", 0.1667, 0.6667, 0.2311], ["N", 0.3333, 1.0, 0.2311], ["N", 0.1667, 0.1667, 0.2311], ["N", 0.3333, 0.5, 0.2311], ["N", 0.5, 0.8333, 0.2311], ["N", 0.5, 0.3333, 0.2311], ["N", 0.6667, 0.6667, 0.2311], ["N", 0.8333, 1.0, 0.2311], ["N", 0.6667, 0.1667, 0.2311], ["N", 0.8333, 0.5, 0.2311], ["N", 0.0, 0.8333, 0.2311], ["N", 1.0, 0.3333, 0.2311], ["H", 0.3333, 1.0, 0.2524], ["H", 0.1667, 0.1667, 0.2524], ["H", 0.3333, 0.5, 0.2524], ["H", 0.5, 0.8333, 0.2524], ["H", 0.6667, 0.6667, 0.2524], ["H", 0.6667, 0.1667, 0.2524], ["H", 0.8333, 0.5, 0.2524], ["H", 0.0, 0.8333, 0.2524], ["H", 1.0, 0.3333, 0.2524], ["O", 0.0189, 0.5232, 0.6252], ["O", 0.0029, 0.9986, 0.9616], ["O", 0.4098, 0.0579, 0.673], ["O", 0.1649, 0.8247, 0.6254], ["Zn", 0.8585, 0.3044, 0.8261], ["O", 0.5207, 0.9603, 0.8164], ["Zn", 0.3085, 0.7861, 0.6369], ["Y", 0.9861, 0.3505, 0.6488], ["O", 0.6884, 0.5932, 0.7914], ["O", 0.5075, 0.4967, 0.9601], ["O", 0.6852, 0.3492, 0.9618], ["O", 0.4683, 0.9625, 0.6232], ["O", 0.833, 0.1674, 0.9619], ["O", 0.085, 0.9524, 0.7443], ["Y", 0.3815, 0.2666, 0.8739], ["O", 0.9085, 0.5959, 0.8555], ["Y", 0.2079, 0.0155, 0.6493], ["Zn", 0.3984, 0.1936, 0.6971], ["O", 0.4392, 0.6288, 0.7048], ["O", 0.0089, 0.6791, 0.7164], ["O", 0.974, 0.7068, 0.7775], ["O", 0.2271, 0.7053, 0.675], ["O", 0.7042, 0.6798, 0.6795], ["Y", 0.364, 0.036, 0.8113], ["Zn", 0.6372, 0.0351, 0.7835], ["O", 0.3591, 0.532, 0.8064], ["O", 0.2019, 0.6255, 0.8383], ["Y", 0.9854, 0.3287, 0.9363], ["Y", 0.1671, 0.7964, 0.7482], ["Zn", 0.8698, 0.4746, 0.7134], ["Zn", 0.9664, 0.828, 0.9433], ["O", 0.2198, 0.5991, 0.761], ["O", 0.3566, 0.6525, 0.6258], ["Y", 0.8559, 0.8782, 0.6512], ["O", 0.499, 0.3862, 0.684], ["O", 0.8216, 0.6572, 0.9609], ["Y", 0.6714, 0.4805, 0.6523], ["O", 0.2486, 0.7881, 0.8978], ["O", 0.711, 0.7472, 0.736], ["Y", 0.2092, 0.5648, 0.7113], ["Zn", 0.0532, 0.1756, 0.6921], ["O", 0.5106, 0.0073, 0.9609], ["O", 0.0945, 0.2547, 0.7752], ["O", 0.8493, 0.4504, 0.6729], ["O", 0.0075, 0.1634, 0.9089], ["O", 0.858, 0.9102, 0.8013], ["O", 0.4941, 0.4509, 0.8478], ["O", 0.0082, 0.4933, 0.9639], ["Y", 0.0281, 0.6345, 0.8158], ["O", 0.615, 0.385, 0.8912], ["O", 0.6683, 0.829, 0.9618], ["O", 0.2352, 0.8266, 0.7941], ["O", 0.8921, 0.0029, 0.694], ["Zn", 0.8015, 0.5369, 0.7705], ["O", 0.1963, 0.4813, 0.8949], ["Y", 0.3151, 0.8635, 0.9404], ["Zn", 0.25, 0.4477, 0.7712], ["Zn", 0.0035, 0.8927, 0.783], ["Zn", 0.9076, 0.9769, 0.8927], ["O", 0.1349, 0.8309, 0.9611], ["O", 0.6738, 0.8364, 0.6267], ["Zn", 0.6712, 0.6795, 0.9418], ["Y", 0.9151, 0.2903, 0.7633], ["O", 0.3427, 0.1826, 0.9643], ["O", 0.0226, 0.8557, 0.6732], ["O", 0.5774, 0.7262, 0.8505], ["Y", 0.0375, 0.1352, 0.8175], ["Zn", 0.857, 0.5097, 0.9476], ["Zn", 0.3755, 0.8909, 0.6909], ["O", 0.3919, 0.1296, 0.7341], ["O", 0.6452, 0.3013, 0.6276], ["O", 0.3305, 0.0882, 0.9122], ["O", 0.3398, 0.335, 0.9128], ["O", 0.9172, 0.3428, 0.8627], ["O", 0.554, 0.6252, 0.908], ["O", 0.9146, 0.4653, 0.912], ["O", 0.3309, 0.073, 0.8525], ["O", 0.1952, 0.291, 0.8494], ["O", 0.1431, 0.373, 0.6826], ["Y", 0.3546, 0.5249, 0.9322], ["O", 0.7025, 0.4332, 0.7378], ["Y", 0.3681, 0.7317, 0.7959], ["Zn", 0.5742, 0.2347, 0.7509], ["O", 0.8286, 0.1435, 0.8059], ["Y", 0.3075, 0.35, 0.652], ["Y", 0.0144, 0.6656, 0.658], ["O", 0.5063, 0.5105, 0.6297], ["Y", 0.7058, 0.9234, 0.831], ["O", 0.5762, 0.8339, 0.7738], ["Y", 0.9165, 0.8291, 0.7134], ["Y", 0.2522, 0.1715, 0.758], ["Y", 0.5207, 0.7054, 0.6568], ["Y", 0.5119, 0.3107, 0.9364], ["O", 0.8666, 0.8025, 0.9066], ["O", 0.3928, 0.4088, 0.7545], ["O", 0.8937, 0.0356, 0.8559], ["Y", 0.1754, 0.1508, 0.9365], ["O", 0.8402, 0.6687, 0.6289], ["O", 0.8179, 0.1655, 0.629], ["Zn", 0.7118, 0.7655, 0.7766], ["O", 0.1431, 0.3308, 0.6251], ["Zn", 0.7901, 0.4086, 0.8793], ["Zn", 0.6741, 0.9958, 0.9537], ["Zn", 0.0541, 0.2801, 0.8756], ["Y", 0.5732, 0.8443, 0.724], ["Y", 0.0853, 0.5915, 0.8814], ["O", 0.1723, 0.0606, 0.7993], ["O", 0.027, 0.005, 0.6251], ["Y", 0.5609, 0.5283, 0.7197], ["O", 0.6915, 0.1466, 0.7515], ["O", 0.5653, 0.9094, 0.6803], ["Y", 0.6124, 0.1058, 0.6502], ["O", 0.3342, 0.686, 0.9585], ["O", 0.4667, 0.2309, 0.7878], ["O", 0.2174, 0.1664, 0.6823], ["O", 0.9891, 0.4032, 0.7261], ["O", 0.8912, 0.4305, 0.7949], ["Y", 0.6767, 0.62, 0.8747], ["Zn", 0.2923, 0.9567, 0.8825], ["Y", 0.492, 0.4356, 0.8012], ["O", 0.1706, 0.3385, 0.9587], ["O", 0.3287, 0.2027, 0.6252], ["O", 0.3604, 0.8216, 0.7283], ["Y", 0.3424, 0.5372, 0.8527]]}, "definitions": "The barrier for holes is the channel's valence edge less the insulator's, and that for electrons is the insulator's conduction edge less the channel's. By our own rule, the glass's valence edge passes over one filled level for every 20 anions, which in oxides usually puts it 0.2 to 0.7 eV under the highest, and with nitrogen can put it further. Its conduction edge passes over up to as many empty levels that are spread over fewer than ten atoms.", "run_times": ["r²SCAN and HSE06 on the channel's crystal (4 atoms): 11 s on 16 vCPUs (Intel Xeon).", "melt, quench and vibrations of the glass with PET-MAD, 6 runs (108 atoms): 1,004 to 2,085 s each on 4 vCPUs (AMD EPYC, Intel Xeon).", "r²SCAN relaxation of the glass in the DFT code, 6 runs (108 atoms): 96 to 757 s each on 16 vCPUs (AMD EPYC, Intel Xeon).", "levels of the glass in the DFT code, once with HSE06 and twice with dielectric-dependent PBE0, 6 runs (108 atoms): 250 to 491 s each on 16 vCPUs (AMD EPYC, Intel Xeon).", "melt and quench of the insulator on the channel with PET-MAD, 10 runs (292 atoms): 1,093 to 6,778 s each on 16 vCPUs (AMD EPYC, Intel Xeon).", "r²SCAN relaxation of the stack in the DFT code, 10 runs (382 atoms): 289 to 1,125 s each on 16 vCPUs (AMD EPYC, Intel Xeon)."]}